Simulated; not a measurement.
{"formula": "La8RhIr4", "space_group": "R-3m", "property": "magnetic ground state among collinear orders", "method": {"name": "r²SCAN", "program": "dft", "known_error": "On metals with no moment on V to Ni or in an f shell in our tests, it told rightly whether a magnet has a net moment or is an antiferromagnet in 4 of 7, gave moments to 7 of 18 that have no magnetic order, and made weak magnets' moments several times too large. Its competing phases and elements may have used any of our builds. Put on one zero, their energies agreed within 0.13 meV per atom in nine of ten, but about one magnetic run in fifty ended in another state."}, "notes": ["The values with spin–orbit coupling rest on a further run, with no atom moved and the spins started along c. All the others leave it out.", "The polarisation is averaged over about 0.1 eV."], "caution": "Some of these results are doubtful; see the notes after them.", "structure": {"cell": {"a": 8.453, "c": 19.836}, "sites": [["La", "6c", 0, 0, 0.2412], ["La", "18h", 0.1628, 0.8372, 0.088], ["Rh", "3a", 0, 0, 0], ["Ir", "3b", 0, 0, 0.5], ["Ir", "9d", 0.5, 0, 0.5]], "relaxed_in": "r²SCAN", "starting_structure": "a calculated one from the Alexandria database"}, "values": {"magnetic_order": "ferromagnetic", "kind_of_order_is_decided_in_this_method": false, "net_moment_μB_per_formula_unit": 0.53, "magnetisation_T": 0.015, "spin_polarisation_at_fermi_level_percent": 13, "with_spin_orbit": {"net_spin_moment_μB_per_formula_unit": 0.59}, "without_it_on_the_same_k_points": {"net_spin_moment_μB_per_formula_unit": 0.68}, "list_of_orders": [{"order": "parallel spins", "energy_meV_per_magnetic_atom": -3.8}, {"order": "no moments", "energy_meV_per_magnetic_atom": 0}]}, "ground_state": {"method": "r²SCAN", "program": "dft", "energy_above_hull_meV_per_atom": 32}, "notes_on_the_results": {"notes": ["By their coarse meshes of k-points, the list's energies can be several meV off.", "The magnetic order is undecided, since no order with opposed spins was tried. The values are for parallel spins. The moment lies between the atoms. DFT often gives a metal weak moments that the real one lacks, so this one's may not be real.", "This is the lowest state found from two collinear starts. The list's distances and energies, per magnetic atom, are from rougher runs with fewer k-points, on the structure relaxed from parallel spins. With the full k-points, and relaxed only where that promised a gain, the best other state lies 2.0 meV per magnetic atom higher. Most of the moment lies outside the spheres of the atoms that count as magnetic, so these energies aren't couplings between those atoms' spins. The atoms that count as magnetic here are 1/4 of the La and 3/4 of the Ir."]}}